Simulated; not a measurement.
{"formula": "ZnAs2", "space_group": "P4_32_12", "property": "point defect", "of": {"defect": "Zn vacancy"}, "method": {"name": "r²SCAN supercell at one k-point, searched from several starting structures in PBEsol, corrected for its size, and set against HSE06's band edges", "program": "VASP 6.6.1, with our DFT code for the band edges and the permittivity, and pydefect 0.10.1 for the correction"}, "notes": ["Charges from +4 to −2 were calculated, in a supercell of 96 atoms whose images lie 10.8 Å apart. There, at one mean-value k-point, away from Γ, VASP relaxed 23 defect structures with PBEsol, and then, with r²SCAN, the best at each charge that the defect held. A relaxation stops, often at its first step in the second functional, once it is predicted to gain under 4 meV more in the first or 8 meV in the second, and that gain is counted. One that runs out of steps may have up to 50 meV left. The size correction (after Kumagai and Oba) uses a static permittivity of 11.2 to 12.0 by axis.", "Two or more of the vacancy's holes can bond the anions around it in many ways, and the search began from few of those. In our tests on cations' vacancies a wider one lowered some states by over 1 eV, and changed the stable charges of 25 of 38, mostly by adding a positive one low in the gap. So at the charges that hold that many holes the energy may be too high, and a stable charge or a level may be missing or wrong.", "Each charge's spin was chosen at a k-point that splits degenerate levels, and in PBEsol unless another came close there, so a higher one may be the true one.", "The remaining notes are on the crystal's structure and ground state.", "The gap in r²SCAN is typically 20 to 30% too narrow, by our tests."], "caution": "Some of these results are doubtful; see the notes after them.", "structure": {"cell": {"a": 5.378, "c": 19.338}, "sites": [["Zn", "8b", 0.14, 0.3498, 0.1983], ["As", "8b", 0.004, 0.9796, 0.8736], ["As", "8b", 0.1728, 0.6886, 0.4455]], "relaxed_in": "r²SCAN", "starting_structure": "a guess, made by putting other elements into another crystal's structure, and relaxing or resizing it with learned potentials"}, "values": {"host_band_gap_eV": 1.73, "stable_charges": [0, -1, -2], "further_charges_may_be_stable": true, "transition_levels": [{"charges": "0/-1", "above_valence_band_eV": 0.22, "below_conduction_band_eV": 1.51}, {"charges": "-1/-2", "above_valence_band_eV": 0.49, "below_conduction_band_eV": 1.25}], "formation_energy_with_fermi_level_at_valence_band_top_eV": {"0": 2.46, "-1": 2.68, "-2": 3.17}, "formation_energy_with_fermi_level_in_mid_gap_eV": 1.43, "growth_for_these_energies": {"favours_the_defect": "most", "chemical_potentials_from_elements_at_0_K_eV": {"Zn": -0.66}, "in_equilibrium_with": ["elemental As"]}, "opposite_growth": {"chemical_potentials_from_elements_at_0_K_eV": {"Zn": -0.22}, "in_equilibrium_with": ["solid Zn₃As₂ from the Materials Project"], "adds_to_formation_energy_eV": 0.44}, "unpaired_electrons": {"0": null, "-1": 1, "-2": 0}}, "ground_state": {"method": "r²SCAN", "program": "our DFT code", "energy_above_hull_meV_per_atom": 0, "magnetic_order": "none"}, "notes_on_the_results": {"notes": ["Aligned by the mean electrostatic potential, HSE06's valence-band top lies 0.19 eV below r²SCAN's, and its conduction-band bottom 0.21 eV above r²SCAN's, whose gap is 1.33 eV with the supercell's settings. Unless it is said below, a deep level stays put while those edges move, so its depth changes by that edge's shift.", "At a charge of 0 and −1 the hole has a wide orbital made of the band's own states, so that hole's energy is counted from the valence-band top, and moves with it from r²SCAN to HSE06.", "At a charge of 0, with two unpaired electrons and 49% of the atoms' spin on three As, its 4 nearest As (at first 2.45 to 2.48 Å away) move about 0.1 Å inwards. At a charge of −1, with one unpaired electron and 52% of the atoms' spin on two As, its 4 nearest As (at first 2.45 to 2.48 Å away) move about 0.1 Å inwards. At a charge of −2, its 4 nearest As (at first 2.45 to 2.48 Å away) move about 0.2 Å inwards.", "The following capture's numbers are only for information, and aren't settled, since a carrier has a wide orbital, which so small a cell confines. At a charge of −1 the defect can capture an electron from the conduction-band bottom, which frees 1.24 eV. The atoms then move, by 2.9 amu^½ Å in mass-weighted distance, and give 0.15 eV to phonons, so the emission peaks at 1.09 eV. By the forces that set off that motion, the phonons' mean energy is 17 meV, and so the Huang–Rhys factor is 8.7. That makes the band 0.12 eV wide at half its height in the cold, and 0.21 eV at 300 K. The two states' parabolas cross 2.0 eV up, which is the classical barrier to capture without light. Any error in HSE06's gap passes into these energies.", "The spin isn't settled, since with no unpaired electrons the charge of 0 lies only about 0.07 eV higher than with two.", "With the Fermi level at the valence-band top, the formation energy is 3.49 eV at a charge of +4, 3.03 eV at +3, 2.74 eV at +2 and 2.48 eV at +1. By these runs those charges are never stable, and in a larger cell the defect may not keep them.", "With the Fermi level less than 0.15 eV below the conduction-band bottom its energy is below zero, so it would form until it had pushed the Fermi level back.", "Another form of this crystal is 4 meV per atom lower, so this one may be unstable to a distortion that this supercell can't hold."], "on_the_method": {"known_error": "This sort of defect wasn't checked systematically, but donors' levels deeper than 0.1 eV were 0.4 eV from measured ones on average, and anion vacancies' 0.6 eV; formation energies were 0.5 eV off for Schottky and Frenkel pairs, nearly all in halides, and a like calculation of neutral oxygen vacancies was 0.8 eV off."}}, "run_times": {"this_property": ["Our DFT code, r²SCAN single point (24 atoms, 18 k-points): 18 s on 4 vCPUs (AMD EPYC).", "Our DFT code, HSE06 single point with band energies (24 atoms, 36 k-points, bands at 2 k-points): 3.9 min on 32 vCPUs (AMD EPYC).", "Our DFT code, r²SCAN single point with band energies (24 atoms, 36 k-points, bands at 4 k-points): 36 s on 4 vCPUs (AMD EPYC).", "Our DFT code, r²SCAN DFPT Γ-point phonons, permittivity and Born charges with their ground state (24 atoms, 50 k-points, 144-point k-mesh for the density and further k-points of its own for the field's response): 5.0 min on 16 vCPUs (AMD EPYC).", "pydefect, finite-size charge corrections, 29 runs: 2 to 5 s each on 4 vCPUs, summing to 74 s.", "Its runs, timed or not, include those on the perfect crystal, and any on an element, but not those behind its hull of competing phases."]}}